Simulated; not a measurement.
{"step": "CO2* → CO* + O*", "face": "HfSi(210)", "about": "Part of a network of reactions for the thermal atomic layer deposition of HfSi on itself. The slab was cut from the crystal at rev-vdW-DF2's lattice (a = 6.878, b = 3.778, c = 5.234 Å), and is 6.0 Å thick, with its lowest 42% of atoms held and Si outermost. In rev-vdW-DF2 it had the lowest surface energy of 39 endings of 9 low-index faces that aren't polar, each in its smallest cell, at chemical potentials midway between those of the film's equilibria with its two neighbouring solids. In rev-vdW-DF2's tests of this slab with Cl, CO and an adatom, a finer k-mesh than the energies' moved an energy of adsorption by up to 0.004 eV (0.2%), a wider cell (where the site was the same) by 0.009 eV (0.5%), and more held layers by 0.07 eV (4.1%), where the percentages are of those energies' mean size.", "method": "Plane-wave PAW DFT in our DFT code. rev-vdW-DF2 made the structures and vibrations, from starts that learned potentials proposed, and r²SCAN+rVV10, optB88-vdW and RPBE are single points on those structures. optB88-vdW is close kin to rev-vdW-DF2, so their agreement shows little, and RPBE has no dispersion, so it binds large fragments too weakly. A star marks what is adsorbed. Each fragment is alone in its cell on a clean face, where a film that grows is crowded and rough. Energies are electronic, with no zero-point energy unless they say so. The slab is Hf24Si24, with its lowest 20 atoms held, in a cell of 1.07 nm² by 22.5 Å, with a dipole correction. Its k-mesh is 2×2 shifted for structures and 3×3 for energies, which are extrapolated from a Gaussian smearing of 0.2 eV. Each energy had a search for lower electronic states. rev-vdW-DF2's also tested for a magnet, and the other methods have spin only where it found one. Wavenumbers are with the slab held still, so by the reduced mass the stretch of a bond to one of its atoms is too low, by up to about half where that atom is much the lighter. Reactants and products are each at their lowest found, and apart, from runs that aren't among those timed here. Free molecules and solids were relaxed in rev-vdW-DF2 too, in cells and meshes of their own, and each method has one cutoff for them and the slab. Atoms count as bonded within 1.22 times the sum of their covalent radii plus 0.1 Å, and hollows of different stacking aren't told apart.", "search": "The learned potential PET-MAD began 18 scans and 40 guesses with the bonds half made, and refined the lowest, which it also tried at 24 other places. Another learned potential climbed from 32 copies of the lowest tops. DFT tried 4 of the lowest paths, and a lower one may exist. Moves between sites and conformers are taken to be faster than the step. One calculator jumped between all these structures, which is the likely cause of any warning on its trajectory's energy.", "known_errors": ["Against 15 barriers of small molecules on Ru, Rh, Ir and NiAl, derived from measurements (three are those of functionals that match molecular beams, one of them RPBE), the mean absolute error was 0.41 eV (46% of the mean size) in rev-vdW-DF2, 0.50 (55%) in r²SCAN+rVV10, 0.35 (39%) in optB88-vdW and 0.16 (18%) in RPBE. On average rev-vdW-DF2 put the 7 from the gas 0.56 eV (77%) too low, the 5 splittings on the surface 0.29 eV (31%) too low and the 3 recombinations 0.28 eV (22%) too high. In rev-vdW-DF2, 29 differences between them of over 0.2 eV (0.87 on average) were 58% off, and 86% had the right sign. So rev-vdW-DF2 missed our pass mark (0.2 eV and 25%, with differences under 50% off and 85% right in sign). RPBE met it. Trends between faces are barely tested. No measured case had a halogen, a precursor or a large ligand, or was on Mo or a silicide.", "A random 162 steps were searched again on PET-MAD alone, about three times as hard and from another seed. In rev-vdW-DF2 its top was over 0.1 eV lower (about 14% of a typical barrier) in 24, and that much higher in 11. Only 10 of the lower ones were converged saddles that lead to the products, and those were at most 0.5 eV lower.", "As a test of the program alone, VASP made r²SCAN+rVV10 single points on the same structures for 1099 steps of smaller fragments without spin. Its barriers differed from our DFT code's by a mean 0.004 eV (0.6% of their mean size), and by at most 0.03."], "outcome": "The top is a saddle that was converged on DFT's forces, with a negative curvature along its mode. DFT relaxations from its two sides gave the structures before and after it. Those could stop at 0.05 eV/Å, so either may be a shelf and no true minimum.", "top_above_the_reactants_eV": {"rev-vdW-DF2": 0.94, "r²SCAN+rVV10": 1.09, "optB88-vdW": 0.91, "RPBE": 1.1, "range": "0.19 eV, 19% of their mean size (0.18 eV without RPBE)"}, "top_above_the_free_molecule_eV": {"rev-vdW-DF2": -0.44, "r²SCAN+rVV10": -0.42, "optB88-vdW": -0.5, "RPBE": 0.52, "range": "1.02 eV, 217% of their mean size (0.08 eV without RPBE)", "signs": "differ, but only by RPBE's"}, "reaction_energy_eV": {"rev-vdW-DF2": -1.05, "r²SCAN+rVV10": -1.08, "optB88-vdW": -1.11, "RPBE": -0.84, "range": "0.27 eV, 26% of their mean size (0.06 eV without RPBE)", "signs": "agree"}, "rates": {"about": "By transition-state theory, at kT/h over the highest in free energy of the top and the two sides, with no tunnelling, diffusion or count of equivalent paths. Where two fragments meet, a constant is per site, and is to be multiplied by both coverages. The adsorbate's atoms vibrate harmonically on a rigid slab, with imaginary modes and those under 50 cm⁻¹ raised to that, which understates the entropy of what is loosely bound.", "°C": [200, 300, 400], "forward": {"rev-vdW-DF2_zero_point_change_to_the_top_eV": -0.08, "rev-vdW-DF2_prefactor_over_the_top_at_300_°C_per_s": "1.7e+13", "log10_rate_constant_per_s": {"rev-vdW-DF2": [4.0, 5.7, 6.9], "r²SCAN+rVV10": [2.4, 4.4, 5.8], "optB88-vdW": [4.3, 6.0, 7.1], "RPBE": [2.3, 4.3, 5.7], "range": [2.0, 1.7, 1.4], "range_without_RPBE": [1.9, 1.6, 1.3]}}, "backward": {"rev-vdW-DF2_zero_point_change_to_the_top_eV": -0.04, "rev-vdW-DF2_prefactor_over_the_top_at_300_°C_per_s": "1.8e+13", "log10_rate_constant_per_s": {"rev-vdW-DF2": [-7.6, -3.9, -1.3], "r²SCAN+rVV10": [-9.5, -5.5, -2.7], "optB88-vdW": [-7.9, -4.2, -1.5], "RPBE": [-7.1, -3.5, -0.9], "range": [2.4, 2.0, 1.8], "range_without_RPBE": [1.9, 1.6, 1.4]}}, "from_the_gas": {"about": "Of an ideal gas that is trapped at every collision, and then either leaves or takes this step, on 15 sites a nm².", "collisions_per_site_and_s_at_10_Pa": [12000.0, 11000.0, 10000.0], "log10_chance_per_collision": {"rev-vdW-DF2": [0.0, 0.0, -0.1], "r²SCAN+rVV10": [0.0, 0.0, -0.1], "optB88-vdW": [0.0, 0.0, 0.0], "RPBE": [-8.1, -7.2, -6.4], "range": [8.1, 7.2, 6.4], "range_without_RPBE": [0.0, 0.0, 0.1]}}}, "in_rev-vdW-DF2": {"apart": {"CO2*": "O to 1 Hf (×2); C to 2 Hf", "CO*": "C to 2 Hf; O to 1 Hf", "O*": "O to 2 Hf and 1 Si"}, "along_the_path": {"before": {"eV_against_the_top_on_the_structures_mesh": -0.64, "parting_C2–O3_Å": 1.31, "bonded": "O to 1 Hf; C to 2 Hf; O to 2 Hf"}, "top": {"eV_against_the_top_on_the_structures_mesh": 0.0, "parting_C2–O3_Å": 1.74, "bonded": "O to 1 Hf; C to 2 Hf; O to 2 Hf"}, "after": {"eV_against_the_top_on_the_structures_mesh": -1.27, "parting_C2–O3_Å": 2.88, "bonded": "O to 1 Hf; C to 2 Hf and 1 Si; O to 2 Hf and 1 Si"}}, "at_the_top": {"bonds_to_the_slab_Å": {"O1–Hf(s)": [2.56], "C2–Hf(s)": [2.17, 2.47], "O3–Hf(s)": [2.05, 2.3]}, "own_bonds_Å": {"O1–C2": 1.2, "C2–O3": 1.74}, "bader_charge_e": -1.52, "bader_charges_e": {"O1": -1.16, "C2": 0.67, "O3": -1.03}, "work_function_eV": {"clean": 4.4, "with_it": 4.75}, "d_band_centre_of_the_bonded_atoms_when_clean_eV": 1.4, "largest_move_of_a_slab_atom_Å": 0.36, "wavenumbers_cm-1": "419i 111 145 215 283 349 381 587 1648", "structure_Å": "O1 0.00 0.00 1.83; C2 0.83 -0.19 0.98; O3 1.73 -1.68 0.94; Hf(s) -0.77 1.16 -0.33; Hf(s) 2.16 -0.18 -0.74; Hf(s) 1.57 -3.29 -0.33"}}, "notes": ["No barrier was sought between the gas and its adsorbed state."], "run_times": ["a search for a fragment's poses with the learned potential PET-MAD (51 atoms): 305 s on 16 vCPUs (AMD EPYC).", "a search for a step's saddles with the learned potential PET-MAD (51 atoms): 315 s on 16 vCPUs (AMD EPYC).", "rev-vdW-DF2 search for a saddle and its ends in our DFT code, with the learned potential PET-MAD choosing the steps, 2 runs (51 atoms): 517 to 686 s each on 16 vCPUs (AMD EPYC).", "rev-vdW-DF2 relaxation of a slab in our DFT code (48 atoms): 69 s on 16 vCPUs (Intel Xeon).", "rev-vdW-DF2 single point on a slab in our DFT code, with a search for lower electronic states, 3 runs (48 to 51 atoms): 25 to 248 s each on 16 vCPUs (AMD EPYC, Intel Xeon).", "r²SCAN+rVV10 single point on a slab in our DFT code, with a search for lower electronic states, 2 runs (48 to 51 atoms): 90 to 254 s each on 16 vCPUs (AMD EPYC, Intel Xeon).", "optB88-vdW single point on a slab in our DFT code, with a search for lower electronic states, 2 runs (48 to 51 atoms): 50 to 59 s each on 16 vCPUs (AMD EPYC).", "RPBE single point on a slab in our DFT code, with a search for lower electronic states, 2 runs (48 to 51 atoms): 24 to 56 s each on 16 vCPUs (AMD EPYC).", "searches for saddles and their ends with a learned potential, and not DFT (51 atoms): 30 s on one shared H100.", "rev-vdW-DF2 force constants of an adsorbate by finite differences in our DFT code (51 atoms): 285 s on 16 vCPUs (Intel Xeon)."]}